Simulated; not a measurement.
{"formula": "Li2CeCmMo4O16", "space_group": "P-4", "property": "magnetic ordering temperature, exchange couplings and magnons", "method": {"name": "r²SCAN+U (U = 1 eV on Ce and 2.7 eV on Mo) fit to collinear orders' energies, with a classical Monte Carlo", "program": "The DFT code and UppASD 6.0.2", "known_error": "Our tests had too few crystals with such spins to give its error."}, "notes": ["These values belong to the calculated collinear order, which may well not be the real one, and another order would have others.", "Because of the f moments of Ce and Cm, none of the figures below is given as a value.", "The couplings are from the energies of collinear orders, with the relaxed crystal held. 13 runs were made, in cells of up to 48 atoms. The k-meshes have 32 to 64 points.", "The Curie–Weiss temperature is much rougher than an ordering temperature, and can have the wrong sign where couplings compete.", "With a U the couplings and magnons may still be too strong. Classical spins order too low, which can hide that in the temperature.", "The remaining notes are on the crystal's structure and ground state.", "Nearly all the compounds of Cm from which the hull is built are copies of like elements' compounds, so a missing competing phase is likelier than usual.", "In our tests on UO₂, CeO₂ and CeF₃, the gap in r²SCAN+U was about 1 to 3 eV too narrow (against the measured gaps in Chen and Kaltsoyannis, J. Phys. Chem. C 126, 11426, 2022; Lukens et al., Chemical Science, 2023; and Itoh et al., Journal of Luminescence, 2009).", "r²SCAN+U can choose the wrong magnetic order, or give one to a crystal that really has none."], "caution": "Some of these results are doubtful; see the notes after them.", "structure": {"cell": {"a": 5.248, "c": 11.339}, "sites": [["Li", "2g", 0, 0.5, 0.2699], ["Ce", "1a", 0, 0, 0], ["Cm", "1d", 0.5, 0.5, 0.5], ["Mo", "1b", 0, 0, 0.5], ["Mo", "1c", 0.5, 0.5, 0], ["Mo", "2g", 0, 0.5, 0.7469], ["O", "4h", 0.1496, 0.245, 0.4161], ["O", "4h", 0.1503, 0.7364, 0.8333], ["O", "4h", 0.2394, 0.3478, 0.6599], ["O", "4h", 0.2581, 0.6508, 0.0845]], "relaxed_in": "r²SCAN+U (U = 1 eV on Ce and 2.7 eV on Mo)", "starting_structure": "a guess, made by putting other elements into another crystal's structure, with its cell estimated from like compounds, by learned potentials and a fit to DFT's volumes"}, "values": {"curie_temperature_K": null}, "ground_state": {"method": "r²SCAN+U", "program": "dft", "energy_above_hull_meV_per_atom": 10, "magnetic_order": "ferromagnetic", "kind_of_order_is_decided_in_this_method": false}, "notes_on_the_results": {"notes": ["They are fitted to E = −Σ J e·e over pairs of unit vectors, so a positive J favours parallel spins. There are 6 couplings, out to 7.4 Å, which take in those of longer bonds. The fit misses the energies by 0.00 meV per spin, where those energies span 0.46 meV per spin. The spins are Ce 1.0 and Cm 7.0 μB, by the orders' net moments. Spin–orbit coupling is left out, and the functional describes the f moments of Ce and Cm badly, so what follows may be far from the truth. One of the orders lies 0.46 meV per spin below the calculated order.", "The chief couplings in meV, each with the first atom's number of such neighbours: Ce–Ce −0.02 (4 at 5.25 Å), 0.00 (4 at 7.42 Å); Cm–Cm −0.18 (4 at 5.25 Å), −0.02 (4 at 7.42 Å); Ce–Cm −0.01 (4 at 6.78 Å), 0.00 (4 at 6.78 Å).", "All of one atom's couplings add up to: Ce −0.12, Cm −0.83 meV.", "Cooled in UppASD, the model ends in another collinear order, 0.46 meV per spin below this order. In that state the Cm–Cm pairs at 5.25 Å that are parallel in this order have a mean cosine of −1.00, and the Ce–Ce pairs at 5.25 Å that are parallel in this order have a mean cosine of −1.00.", "In a classical Monte Carlo (UppASD) the cooled state orders at 1.3 K, against 2.6 K in mean field. That state isn't the collinear order that was calculated. The Curie–Weiss temperature is −3.0 K for these classical spins.", "With the same couplings, quantum spins that all had one S would have mean-field and Curie–Weiss temperatures (S + 1)/S times as large as these classical ones. But the model's moments differ in size, and if the real spins do too, no such factor holds.", "The remaining notes are on the crystal's structure and ground state.", "The magnetic order is undecided, since the lowest states are too close to rank with confidence.", "The gap depends on the order: in r²SCAN+U and on the same k-points, another state, with opposed spins and no net moment, has a gap that is 0.09 eV wider."]}, "run_times": {"this_property": ["r²SCAN+U single point, 13 runs (spin-polarised): from 58 s (24 atoms, 64 k-points) to 7.4 min (48 atoms, 45 k-points) on 16 vCPUs (Intel Xeon), summing to 40 min.", "UppASD, classical Heisenberg Monte Carlo temperature scan with the model's ground state (2 spins and 16 couplings per cell, supercells of some thousands of spins): 56 s on 16 vCPUs (AMD EPYC).", "Together these used 11 vCPU-hours."]}}